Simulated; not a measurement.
{"formula": "Li4Cr3(CO3)6", "space_group": "P-1", "property": "magnetic ordering temperature, exchange couplings and magnons", "method": {"name": "r²SCAN+U (U = 1 eV on Cr) fit to collinear orders' energies, with a classical Monte Carlo", "program": "The DFT code and UppASD 6.0.2", "known_error": "On oxides and fluorides with a U it was mostly too low, and came within a quarter of the measured ordering temperature for 7 of 9 in our first test but only 1 of 11 in a second, where it gave 0.1 to 2 times the measured one, and it was far too high for a ferromagnetic iodide."}, "notes": ["These values belong to the calculated collinear order, which may well not be the real one, and another order would have others.", "The couplings are from the energies of collinear orders, with the relaxed crystal held. 27 runs were made, in cells of up to 62 atoms. The k-meshes have 30 to 60 points.", "The model leaves out anisotropy, which can hold a collinear order against a small gain.", "The Curie–Weiss temperature is much rougher than an ordering temperature, and can have the wrong sign where couplings compete.", "A coupling's neighbours are the number of such pairs that an atom of its first site has, on average.", "With a U the couplings and magnons may still be too strong. Classical spins order too low, which can hide that in the temperature.", "An element's sites are numbered as they come in the structure.", "The remaining notes are on the crystal's structure and ground state.", "In our tests on oxides, the gap in r²SCAN with a U missed measured ones by 0.5 eV on average, and was about as often too wide as too narrow.", "r²SCAN+U can choose the wrong magnetic order, or give one to a crystal that really has none."], "caution": "Some of these results are doubtful; see the notes after them.", "structure": {"cell": {"a": 4.702, "b": 6.581, "c": 12.082, "alpha": 102.73, "beta": 83.81, "gamma": 123.4}, "sites": [["Li", "2i", 0.2003, 0.56, 0.9194], ["Li", "2i", 0.4954, 0.7744, 0.3881], ["Cr", "1a", 0, 0, 0], ["Cr", "2i", 0.3573, 0.6948, 0.6648], ["C", "2i", 0.0553, 0.2486, 0.4774], ["C", "2i", 0.2491, 0.3971, 0.2025], ["C", "2i", 0.4034, 0.8901, 0.1436], ["O", "2i", 0.0041, 0.3625, 0.5698], ["O", "2i", 0.0197, 0.5938, 0.7878], ["O", "2i", 0.168, 0.8607, 0.6039], ["O", "2i", 0.1786, 0.7637, 0.0627], ["O", "2i", 0.3096, 0.0867, 0.8662], ["O", "2i", 0.3356, 0.326, 0.1064], ["O", "2i", 0.3201, 0.2356, 0.4679], ["O", "2i", 0.3282, -0.0086, 0.2376], ["O", "2i", 0.4382, 0.4743, 0.2914]], "relaxed_in": "r²SCAN+U (U = 1 eV on Cr)", "starting_structure": "a calculated one from the Materials Project"}, "values": {"curie_temperature_K": null, "mean_field_temperature_K": null, "curie_weiss_temperature_K": 11, "model_keeps_the_order": false, "magnon_bandwidth_meV": null, "mean_spins_with_what_they_induce_μB": {"Cr1": 4.0, "Cr2": 3.0}, "chief_couplings": [{"pair": "Cr1–Cr2", "distance_Å": 4.68, "neighbours": 2, "J_meV": 0.86}, {"pair": "Cr1–Cr2", "distance_Å": 4.68, "neighbours": 2, "J_meV": 0.59}, {"pair": "Cr1–Cr2", "distance_Å": 6.19, "neighbours": 2, "J_meV": 0.25}, {"pair": "Cr1–Cr1", "distance_Å": 4.7, "neighbours": 2, "J_meV": -1.43}, {"pair": "Cr2–Cr2", "distance_Å": 4.7, "neighbours": 2, "J_meV": 1.01}, {"pair": "Cr2–Cr2", "distance_Å": 4.73, "neighbours": 1, "J_meV": 0.72}, {"pair": "Cr2–Cr2", "distance_Å": 4.76, "neighbours": 1, "J_meV": 0.81}, {"pair": "Cr2–Cr2", "distance_Å": 5.81, "neighbours": 1, "J_meV": -0.02}, {"pair": "Cr2–Cr2", "distance_Å": 6.61, "neighbours": 1, "J_meV": -0.02}, {"pair": "Cr2–Cr2", "distance_Å": 8.1, "neighbours": 1, "J_meV": -0.04}]}, "ground_state": {"method": "r²SCAN+U", "program": "dft", "energy_above_hull_meV_per_atom": 65, "magnetic_order": "ferromagnetic", "kind_of_order_is_decided_in_this_method": false}, "notes_on_the_results": {"notes": ["They are fitted to E = −Σ J e·e over pairs of unit vectors, so a positive J favours parallel spins. There are 16 couplings, out to 8.2 Å, which take in those of longer bonds. Of the couplings, 6 are too small to tell from none, and taken as none. The fit has no separate term for 7 bonds within that reach, the shortest at 7.62 Å, so their couplings are either missing or taken in by others. The fit misses the energies by 0.01 meV per spin, where those energies span 3.3 meV per spin.", "All of one atom's couplings add up to: Cr1 +0.55, Cr2 +5.17 meV.", "Cooled in UppASD, the model ends in a spiral or canted state, 0.17 meV per spin below this order. That gain is 8.4% of the cooled state's energy. In that state the Cr1–Cr2 pairs at 4.68 Å that are parallel in this order have a mean cosine of +0.58, and the Cr1–Cr1 pairs at 4.70 Å that are parallel in this order have a mean cosine of −0.32.", "In a classical Monte Carlo (UppASD) the cooled state orders at 8.7 K, against 17 K in mean field. Since that state isn't the collinear order that was calculated, neither of its temperatures is given as a value. In one direction its order has next to no stiffness, since its layers or chains are hardly coupled or since couplings cancel, and a lone layer or chain of such spins never quite orders. So the Monte Carlo's figure is only an estimate: the temperature at which the order spreads across the finite sample that was simulated, or across one of its layers. Whether and where the real crystal orders would depend on its anisotropy and on quantum fluctuations, which are left out.", "With the same couplings, quantum spins that all had one S would have mean-field and Curie–Weiss temperatures (S + 1)/S times as large as these classical ones. But the model's moments differ in size, and if the real spins do too, no such factor holds.", "The remaining notes are on the crystal's structure and ground state.", "The crystal's relaxation moved far from the starting structure.", "The magnetic order is undecided, since the lowest states are too close to rank with confidence."]}, "run_times": {"this_property": ["r²SCAN+U single point, 27 runs (spin-polarised): from 14 s (62 atoms, 36 k-points) to 91 s (62 atoms, 32 k-points) on 16 vCPUs, summing to 18 min.", "UppASD, classical Heisenberg Monte Carlo temperature scan with the model's ground state (3 spins and 14 couplings per cell, supercells of some thousands of spins): 26 s on 16 vCPUs (AMD EPYC).", "Together these used 5.0 vCPU-hours."]}}